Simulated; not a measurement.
{"material": "SrGeO₃/KNb₀.₇₅Sb₀.₂₅O₃ on SrTiO₃(001)", "family": "junctions of perovskite oxides", "design": {"substrate": "SrTiO3", "face": "001", "first": "SrGeO3", "second": "KNb0.75Sb0.25O3"}, "junction": "SrGeO₃/KNb₀.₇₅Sb₀.₂₅O₃ on SrTiO₃(001)", "structure": "perovskite", "substrate": "SrTiO₃", "face": "(001)", "method": {"program": "dft", "version": "0.2.0 for most permittivities and relaxations of superlattices", "settings": "PAW at 520 eV. Each layer is relaxed in r²SCAN as a strained bulk crystal. Its band edges are those of a dielectric-dependent hybrid, which is PBE0 with its share of exact exchange set once to the inverse of the layer's electronic permittivity in r²SCAN. r²SCAN adds the shifts from a finer k-mesh and from spin–orbit coupling. The potentials at the atoms of an r²SCAN superlattice line up the two layers, whose middles are held while the interfaces relax, and the barriers are the mean of its two interfaces'."}, "check_against_measurements": {"summary": "The barrier for holes was compared with five measured junctions (Schafranek et al., 2011; Treske et al., 2015; Baniecki et al., 2017; Kim et al., 2019; Hoffmann et al., 2026), which are too few for a verdict. Two of the five are photoemission values that their authors think 0.3 and 0.4 eV too small, and two more junctions were left out since laboratories disagree. Its mean error was 0.58 eV in a value, more than the measured values' mean size of 0.34 eV, and 0.43 eV in a change between two junctions, which beats predicting no change (0.73 eV) only through one of the five. Two barriers calculated as 1.1 eV were measured as 0.16 and 0.30 eV, and one calculated as −0.54 eV as 0.15 eV. HSE06, which hadn't been chosen beforehand, did better on the same five, with 0.37 eV in a value and 0.16 eV in a change. The barrier for electrons did worse than predicting no change, with a mean error of 1.2 eV on six junctions, whose values were derived from valence offsets and gaps, or from tunnelling fits that their authors call underestimates (Kim et al., 2017 and 2019; Cho et al., 2021). Alloys and the gaps are unchecked.", "properties": {"barrier for holes": {"bar": "missed, with too few cases, an error in a change of 0.43 eV, against a bar of 0.35 and 0.73 for predicting no change, and an error in a value of 0.58 eV, against a bar of 0.17", "least_change_taken_as_resolved": "0.75 eV"}}, "failed": {"barrier for electrons": "an error in a change of 0.83 eV, against a bar of 0.13 and 0.27 for predicting no change"}}, "warnings": "An alloy is one small ordered cell, the interfaces are undoped, and the atoms don't vibrate. Whether a layer could be grown, or would relax its strain, separate or take another structure, is untested. Each bulk layer keeps a centre of inversion, so a ferroelectric is calculated unpolarised. The superlattice's free planes can polarise. In five junctions with a titanate, barring their moves in the plane changed the r²SCAN line-up by up to 0.05 eV. Relaxed in the DFT code's r²SCAN, eleven alloys' lattice constants lay from 0.1% below to 0.8% above the interpolated ones, so an alloy's strains can be out by that much. Two B cations in equal amounts are in rock-salt order, whose gap may be far from a random alloy's. The layers share an AO plane at one interface and a BO₂ plane at the other, and the barriers are the mean of the two. Those planes leave no charge even where the cations' valences differ, so any electron gas is left out.", "definitions": "The barrier for electrons is the second layer's conduction edge less the first's, and that for holes is the first's valence edge less the second's. Of the four methods, the last is the result, and the only one that the check against measurements speaks of. The substrate only sets the lattice in the plane. Strain is positive under tension, against a lattice that in an alloy is interpolated linearly between calculated ones.", "barriers_from_the_first_layer_into_the_second_eV": {"r²SCAN": {"electrons": 0.46, "holes": 0.775}, "HSE06": {"electrons": 0.545, "holes": 0.679}, "dielectric-dependent hybrid": {"electrons": 0.563, "holes": 0.581}, "that hybrid with spin–orbit coupling": {"electrons": 0.558, "holes": 0.575}}, "calculated_alignment": "straddling (type I)", "layers": [{"material": "SrGeO₃", "is_an_ordered_model_of_an_alloy": false, "strains_along_the_cell_vectors_in_the_plane_percent": [2.71, 2.71], "principal_strains_in_the_plane_percent": [2.71, 2.71], "strain_along_the_growth_percent": -1.91, "mean_bonds_A": {"Ge–O": 1.927}, "mean_B_O_B_angles_degrees": {"in the plane": 174.7, "across the plane": 171.5}, "electronic_permittivity_r2scan": 4.57, "share_of_exact_exchange": 0.219, "orbitals_of_the_edges_r2scan": {"valence": {"O 2p": 0.999}, "conduction": {"O 2s": 0.176, "O 2p": 0.274, "Ge 4s": 0.545}}, "gap_eV": {"r²SCAN": 0.878, "HSE06": 1.802, "dielectric-dependent hybrid": 2.205, "that hybrid with spin–orbit coupling": 2.206}, "structure_before_relaxing_A": {"symbols": ["O", "O", "O", "O", "O", "O", "O", "O", "O", "O", "O", "O", "Ge", "Ge", "Ge", "Ge", "Sr", "Sr", "Sr", "Sr"], "cell": [[5.524, 0.0, 0.0], [0.0, 5.524, 0.0], [0.0, 0.0, 7.484738]], "positions": [[1.2429, 1.5191, -0.18711], [4.0049, 1.2429, 0.18711], [1.5191, 4.2811, -0.18711], [4.2811, 4.0049, 0.18711], [0.276213, 0.0, 1.871184], [2.485787, 2.762, 1.871184], [1.2429, 1.5191, 3.929479], [4.0049, 1.2429, 3.555259], [1.5191, 4.2811, 3.929479], [4.2811, 4.0049, 3.555259], [-0.276213, 0.0, 5.613553], [3.038213, 2.762, 5.613553], [0.0, 0.0, 0.0], [2.762, 2.762, 0.0], [0.0, 0.0, 3.742369], [2.762, 2.762, 3.742369], [2.762, 0.0, 1.871184], [0.0, 2.762, 1.871184], [2.762, 0.0, 5.613553], [0.0, 2.762, 5.613553]]}, "structure_after_relaxing_A": {"symbols": ["O", "O", "O", "O", "O", "O", "O", "O", "O", "O", "O", "O", "Ge", "Ge", "Ge", "Ge", "Sr", "Sr", "Sr", "Sr"], "cell": [[5.524, 0.0, 0.0], [0.0, 5.524, 0.0], [0.0, 0.0, 7.460785]], "positions": [[1.381008, 1.380993, 7.370577], [4.143008, 1.381007, 0.090207], [1.380992, 4.142993, 7.370577], [4.142992, 4.143007, 0.090207], [0.1378, -4e-06, 1.865196], [2.6242, 2.761996, 1.865196], [1.381008, 1.380993, 3.8206], [4.143008, 1.381007, 3.640185], [1.380992, 4.142993, 3.8206], [4.142992, 4.143007, 3.640185], [5.3862, 4e-06, 5.595589], [2.8998, 2.762004, 5.595589], [0.0, -0.0, -0.0], [2.762, 2.762, -0.0], [0.0, -0.0, 3.730392], [2.762, 2.762, 3.730392], [2.754228, 5e-06, 1.865196], [0.007772, 2.762005, 1.865196], [2.769772, -5e-06, 5.595589], [-0.007772, 2.761995, 5.595589]]}}, {"material": "KNb₀.₇₅Sb₀.₂₅O₃", "is_an_ordered_model_of_an_alloy": true, "strains_along_the_cell_vectors_in_the_plane_percent": [-2.06, -2.06], "principal_strains_in_the_plane_percent": [-2.06, -2.06], "strain_along_the_growth_percent": 0.79, "mean_bonds_A": {"Nb–O": 1.972, "Sb–O": 1.971}, "mean_B_O_B_angles_degrees": {"in the plane": 179.9, "across the plane": 180.0}, "electronic_permittivity_r2scan": 4.97, "share_of_exact_exchange": 0.201, "orbitals_of_the_edges_r2scan": {"valence": {"O 2p": 0.999}, "conduction": {"Nb 4d": 1.0}}, "gap_eV": {"r²SCAN": 2.113, "HSE06": 3.026, "dielectric-dependent hybrid": 3.348, "that hybrid with spin–orbit coupling": 3.339}, "structure_before_relaxing_A": {"symbols": ["O", "O", "O", "O", "O", "O", "O", "O", "O", "O", "O", "O", "Nb", "Nb", "Nb", "Sb", "K", "K", "K", "K"], "cell": [[5.524, 0.0, 0.0], [0.0, 5.524, 0.0], [0.0, 0.0, 8.076076]], "positions": [[1.2429, 1.5191, -0.201906], [4.0049, 1.2429, 0.201906], [1.5191, 4.2811, -0.201906], [4.2811, 4.0049, 0.201906], [0.276194, 0.0, 2.019019], [2.485806, 2.762, 2.019019], [1.2429, 1.5191, 4.239944], [4.0049, 1.2429, 3.836132], [1.5191, 4.2811, 4.239944], [4.2811, 4.0049, 3.836132], [-0.276194, 0.0, 6.057057], [3.038194, 2.762, 6.057057], [0.0, 0.0, 0.0], [2.762, 2.762, 0.0], [0.0, 0.0, 4.038038], [2.762, 2.762, 4.038038], [2.762, 0.0, 2.019019], [0.0, 2.762, 2.019019], [2.762, 0.0, 6.057057], [0.0, 2.762, 6.057057]]}, "structure_after_relaxing_A": {"symbols": ["O", "O", "O", "O", "O", "O", "O", "O", "O", "O", "O", "O", "Nb", "Nb", "Nb", "Sb", "K", "K", "K", "K"], "cell": [[5.524, 0.0, 0.0], [0.0, 5.524, 0.0], [3e-06, 0.00018, 8.038849]], "positions": [[1.380288, 1.382622, 8.038934], [4.141558, 1.380292, -0.000123], [1.382445, 4.143888, 8.038971], [4.143715, 4.141558, -8.6e-05], [-0.000121, -6e-06, 2.009444], [2.762171, 2.762052, 2.010572], [1.382253, 1.382103, 4.019332], [4.141986, 1.38234, 4.019534], [1.382017, 4.14184, 4.019314], [4.141751, 4.142077, 4.019516], [5.524124, 0.000186, 6.029404], [2.761832, 2.762128, 6.028277], [-0.0, 0.0, 0.0], [2.762, 2.762, 0.0], [2e-06, 9e-05, 4.019424], [2.762002, 2.76209, 4.019424], [2.762002, 8.7e-05, 2.00522], [1.9e-05, 2.762016, 2.005229], [2.762002, 9.3e-05, 6.033628], [-1.5e-05, 2.762164, 6.033619]]}}], "superlattice": {"thicknesses_A": {"KNb₀.₇₅Sb₀.₂₅O₃": 22.1, "SrGeO₃": 24.2}, "atoms_held": [1, 3, 6, 8, 11, 14, 17, 20, 23, 26, 29, 31, 34, 36, 39, 42, 45, 48, 51, 53, 56, 59, 63, 66, 70, 73, 76, 79, 82, 85, 89, 92, 95, 98, 102, 105, 108, 111, 115, 118], "structure_before_relaxing_A": {"symbols": ["O", "O", "O", "O", "O", "O", "O", "O", "O", "O", "O", "O", "O", "O", "O", "O", "O", "O", "O", "O", "O", "O", "O", "O", "O", "O", "O", "O", "O", "O", "O", "O", "O", "Nb", "Nb", "Nb", "Nb", "Nb", "Nb", "Nb", "Nb", "Sb", "Sb", "Sb", "K", "K", "K", "K", "K", "K", "K", "K", "K", "K", "K", "O", "O", "O", "O", "O", "O", "O", "O", "O", "O", "O", "O", "O", "O", "O", "O", "O", "O", "O", "O", "O", "O", "O", "O", "O", "O", "O", "O", "O", "O", "O", "O", "O", "O", "O", "O", "O", "O", "O", "Ge", "Ge", "Ge", "Ge", "Ge", "Ge", "Ge", "Ge", "Ge", "Ge", "Ge", "Ge", "Ge", "Sr", "Sr", "Sr", "Sr", "Sr", "Sr", "Sr", "Sr", "Sr", "Sr", "Sr", "Sr", "Sr"], "cell": [[5.524, 0.0, 0.0], [0.0, 5.524, 0.0], [8e-06, 0.000495, 46.354386]], "positions": [[1.380285, 1.382442, 8.5e-05], [1.380288, 1.382622, 8.038934], [1.380291, 1.382802, 16.077783], [4.141561, 1.380472, 8.038726], [4.141564, 1.380652, 16.077575], [1.382442, 4.143708, 0.000122], [1.382445, 4.143888, 8.038971], [1.382448, 4.144068, 16.07782], [4.143718, 4.141738, 8.038763], [4.143721, 4.141918, 16.077612], [5.523879, 5.523994, 2.009444], [5.523882, 0.000174, 10.048293], [5.523885, 0.000354, 18.087142], [2.762171, 2.762052, 2.010572], [2.762174, 2.762232, 10.049421], [2.762177, 2.762412, 18.08827], [1.382253, 1.382103, 4.019332], [1.382256, 1.382283, 12.058181], [1.382259, 1.382463, 20.09703], [4.141986, 1.38234, 4.019534], [4.141989, 1.38252, 12.058383], [4.141992, 1.3827, 20.097232], [1.382017, 4.14184, 4.019314], [1.38202, 4.14202, 12.058163], [1.382023, 4.1422, 20.097012], [4.141751, 4.142077, 4.019516], [4.141754, 4.142257, 12.058365], [4.141757, 4.142437, 20.097214], [0.000124, 0.000186, 6.029404], [0.000127, 0.000366, 14.068253], [2.761832, 2.762128, 6.028277], [2.761835, 2.762308, 14.067126], [2.761838, 2.762488, 22.105975], [-0.0, 0.0, 0.0], [3e-06, 0.00018, 8.038849], [6e-06, 0.00036, 16.077698], [2.762003, 2.76218, 8.038849], [2.762006, 2.76236, 16.077698], [2e-06, 9e-05, 4.019424], [5e-06, 0.00027, 12.058273], [8e-06, 0.00045, 20.097122], [2.762002, 2.76209, 4.019424], [2.762005, 2.76227, 12.058273], [2.762008, 2.76245, 20.097122], [2.762002, 8.7e-05, 2.00522], [2.762005, 0.000267, 10.044069], [2.762008, 0.000447, 18.082918], [1.9e-05, 2.762016, 2.005229], [2.2e-05, 2.762196, 10.044078], [2.5e-05, 2.762376, 18.082927], [2.762002, 9.3e-05, 6.033628], [2.762005, 0.000273, 14.072477], [5.523985, 2.762164, 6.033619], [5.523988, 2.762344, 14.072468], [5.523991, 2.762524, 22.111317], [1.381016, 1.381488, 23.881823], [1.381016, 1.381488, 31.342608], [1.381016, 1.381488, 38.803393], [4.143016, 1.381502, 24.062238], [4.143016, 1.381502, 31.523023], [4.143016, 1.381502, 38.983808], [4.143008, 1.381007, 0.090207], [1.381, 4.143488, 23.881823], [1.381, 4.143488, 31.342608], [1.381, 4.143488, 38.803393], [4.143, 4.143502, 24.062238], [4.143, 4.143502, 31.523023], [4.143, 4.143502, 38.983808], [4.142992, 4.143007, 0.090207], [0.137808, 0.000491, 25.837227], [0.137808, 0.000491, 33.298012], [0.137808, 0.000491, 40.758797], [2.624208, 2.762491, 25.837227], [2.624208, 2.762491, 33.298012], [2.624208, 2.762491, 40.758797], [1.381016, 1.381488, 27.792631], [1.381016, 1.381488, 35.253416], [1.381016, 1.381488, 42.714201], [4.143016, 1.381502, 27.612216], [4.143016, 1.381502, 35.073001], [4.143016, 1.381502, 42.533786], [1.381, 4.143488, 27.792631], [1.381, 4.143488, 35.253416], [1.381, 4.143488, 42.714201], [4.143, 4.143502, 27.612216], [4.143, 4.143502, 35.073001], [4.143, 4.143502, 42.533786], [5.386208, 0.000499, 22.106835], [5.386208, 0.000499, 29.56762], [5.386208, 0.000499, 37.028405], [5.386208, 0.000499, 44.48919], [2.899808, 2.762499, 29.56762], [2.899808, 2.762499, 37.028405], [2.899808, 2.762499, 44.48919], [8e-06, 0.000495, 23.972031], [8e-06, 0.000495, 31.432816], [8e-06, 0.000495, 38.893601], [2.762008, 2.762495, 23.972031], [2.762008, 2.762495, 31.432816], [2.762008, 2.762495, 38.893601], [2.762, 2.762, 0.0], [8e-06, 0.000495, 27.702423], [8e-06, 0.000495, 35.163208], [8e-06, 0.000495, 42.623993], [2.762008, 2.762495, 27.702423], [2.762008, 2.762495, 35.163208], [2.762008, 2.762495, 42.623993], [2.754236, 0.0005, 25.837227], [2.754236, 0.0005, 33.298012], [2.754236, 0.0005, 40.758797], [0.00778, 2.7625, 25.837227], [0.00778, 2.7625, 33.298012], [0.00778, 2.7625, 40.758797], [2.76978, 0.00049, 22.106835], [2.76978, 0.00049, 29.56762], [2.76978, 0.00049, 37.028405], [2.76978, 0.00049, 44.48919], [5.516236, 2.76249, 29.56762], [5.516236, 2.76249, 37.028405], [5.516236, 2.76249, 44.48919]]}, "structure_after_relaxing_A": {"symbols": ["O", "O", "O", "O", "O", "O", "O", "O", "O", "O", "O", "O", "O", "O", "O", "O", "O", "O", "O", "O", "O", "O", "O", "O", "O", "O", "O", "O", "O", "O", "O", "O", "O", "Nb", "Nb", "Nb", "Nb", "Nb", "Nb", "Nb", "Nb", "Sb", "Sb", "Sb", "K", "K", "K", "K", "K", "K", "K", "K", "K", "K", "K", "O", "O", "O", "O", "O", "O", "O", "O", "O", "O", "O", "O", "O", "O", "O", "O", "O", "O", "O", "O", "O", "O", "O", "O", "O", "O", "O", "O", "O", "O", "O", "O", "O", "O", "O", "O", "O", "O", "O", "Ge", "Ge", "Ge", "Ge", "Ge", "Ge", "Ge", "Ge", "Ge", "Ge", "Ge", "Ge", "Ge", "Sr", "Sr", "Sr", "Sr", "Sr", "Sr", "Sr", "Sr", "Sr", "Sr", "Sr", "Sr", "Sr"], "cell": [[5.524, 0.0, 0.0], [0.0, 5.524, 0.0], [8e-06, 0.000495, 46.354386]], "positions": [[1.410675, 1.408952, -0.015746], [1.380288, 1.382622, 8.038934], [1.38511, 1.379209, 16.07551], [4.141561, 1.380472, 8.038726], [4.146338, 1.385806, 16.080445], [1.410889, 4.11545, -0.015743], [1.382445, 4.143888, 8.038971], [1.378512, 4.138902, 16.07547], [4.143718, 4.141738, 8.038763], [4.139785, 4.145451, 16.080264], [5.53724, 5.524097, 2.037486], [5.523882, 0.000174, 10.048293], [5.533061, 0.000335, 18.087505], [2.74673, 2.762099, 2.003439], [2.762174, 2.762232, 10.049421], [2.754149, 2.762372, 18.086516], [1.379727, 1.380194, 4.038975], [1.382256, 1.382283, 12.058181], [1.402922, 1.365849, 20.116138], [4.143759, 1.380083, 4.029227], [4.141989, 1.38252, 12.058383], [4.126953, 1.367187, 20.089833], [1.379634, 4.144006, 4.038983], [1.38202, 4.14202, 12.058163], [1.403249, 4.159155, 20.116173], [4.143646, 4.144326, 4.029236], [4.141754, 4.142257, 12.058365], [4.127223, 4.157256, 20.089763], [-0.002147, 0.000165, 6.041298], [0.000127, 0.000366, 14.068253], [2.76411, 2.762183, 6.029085], [2.761835, 2.762308, 14.067126], [2.79464, 2.76237, 22.059918], [-0.004452, 6.7e-05, 0.107368], [3e-06, 0.00018, 8.038849], [0.001172, 0.000351, 16.07931], [2.762003, 2.76218, 8.038849], [2.761954, 2.762341, 16.068287], [0.000944, 0.00015, 4.06102], [5e-06, 0.00027, 12.058273], [0.000688, 0.00035, 20.107856], [2.761338, 2.762153, 3.991496], [2.762005, 2.76227, 12.058273], [2.765113, 2.762354, 20.084107], [2.760599, 7.9e-05, 2.002169], [2.762005, 0.000267, 10.044069], [2.763577, 0.000331, 18.071826], [0.000451, 2.762157, 2.002281], [2.2e-05, 2.762196, 10.044078], [0.000728, 2.762343, 18.083682], [2.762217, 0.000161, 6.035692], [2.762005, 0.000273, 14.072477], [5.523591, 2.762168, 6.035709], [5.523988, 2.762344, 14.072468], [5.525153, 2.762323, 22.148857], [1.413144, 1.35189, 23.947233], [1.381016, 1.381488, 31.342608], [1.380733, 1.381125, 38.811345], [4.116935, 1.355151, 24.024211], [4.143016, 1.381502, 31.523023], [4.14366, 1.381051, 38.974604], [4.117335, 1.408567, 0.026649], [1.413286, 4.172843, 23.947313], [1.381, 4.143488, 31.342608], [1.380711, 4.143941, 38.811311], [4.11699, 4.169441, 24.024479], [4.143, 4.143502, 31.523023], [4.143649, 4.144038, 38.974594], [4.11753, 4.115428, 0.026641], [0.088527, 0.000473, 25.839739], [0.137808, 0.000491, 33.298012], [0.110595, 0.000571, 40.746458], [2.671029, 2.762171, 25.839541], [2.624208, 2.762491, 33.298012], [2.653154, 2.762609, 40.757087], [1.380805, 1.381149, 27.7783], [1.381016, 1.381488, 35.253416], [1.380466, 1.380989, 42.676368], [4.146426, 1.383489, 27.633415], [4.143016, 1.381502, 35.073001], [4.143779, 1.380847, 42.56479], [1.380761, 4.143475, 27.778144], [1.381, 4.143488, 35.253416], [1.380543, 4.144264, 42.676355], [4.146345, 4.1413, 27.63329], [4.143, 4.143502, 35.073001], [4.143884, 4.144208, 42.564809], [5.495297, 0.000273, 22.072217], [5.396864, 0.000387, 29.570821], [5.386208, 0.000499, 37.028405], [5.474204, 0.000594, 44.442609], [2.888896, 2.762511, 29.569614], [2.899808, 2.762499, 37.028405], [2.826188, 2.762638, 44.49477], [0.008017, 0.000351, 23.979084], [8e-06, 0.000495, 31.432816], [-0.002951, 0.00054, 38.883723], [2.757825, 2.762333, 23.970637], [2.762008, 2.762495, 31.432816], [2.765024, 2.762538, 38.892451], [2.763566, 2.762064, 0.10172], [-0.004329, 0.000359, 27.704566], [8e-06, 0.000495, 35.163208], [0.002622, 0.00057, 42.593871], [2.766139, 2.762381, 27.702107], [2.762008, 2.762495, 35.163208], [2.758067, 2.762564, 42.632834], [2.753442, 0.000368, 25.854711], [2.754236, 0.0005, 33.298012], [2.7545, 0.000533, 40.749556], [0.004775, 2.762233, 25.813676], [0.00778, 2.7625, 33.298012], [0.008028, 2.762575, 40.749604], [2.772347, 0.000298, 22.226888], [2.768389, 0.000449, 29.566549], [2.76978, 0.00049, 37.028405], [2.766075, 0.000585, 44.460539], [5.517725, 2.762439, 29.561044], [5.516236, 2.76249, 37.028405], [5.518359, 2.762619, 44.460764]]}}, "run_times": ["r²SCAN relaxation of a strained layer in the DFT code, 4 runs (20 atoms): 21 to 48 s each on 16 vCPUs (AMD EPYC, Intel Xeon).", "r²SCAN bands and permittivity of a strained layer in the DFT code, 2 runs (20 atoms): 137 to 182 s each on 16 vCPUs (Intel Xeon).", "r²SCAN, HSE06, dielectric-dependent hybrid and spin–orbit levels of a strained layer in the DFT code, 2 runs (20 atoms): 83 to 128 s each on 16 vCPUs (AMD EPYC).", "r²SCAN relaxation of the superlattice (120 atoms): 199 s on 16 vCPUs (Intel Xeon)."]}